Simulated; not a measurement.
{"series": "A free film of rutile (P4₂/mnm) TiO2 with (110) faces, 4 layers of cations thick, in a 2×1 cell, at its crystal's own lattice, with both faces ended alike", "what_changes": "the ending", "about": "These values are gathered from the members' own records, and the series may have further members that aren't given here. A pair of members is compared in the methods that have both. The methods disagree on it if two put it in opposite orders, each by more than any stated margin, and it's otherwise too close to tell if one is within that margin. Signs are counted likewise. A percentage is null where the mean size is within the margin. Agreement between methods doesn't show that they're right.", "quantities": [{"quantity": "the mean surface energy of its two faces, against free H2O at 0 K, in J/m²", "methods_and_checks": ["Single points, in VASP unless another code is named, on r²SCAN+rVV10 structures that the learned potential PET-MAD searched, at 0 K with static nuclei. One-shot HSE06 is HSE06's energy and levels on r²SCAN+rVV10's orbitals, without self-consistency. r²SCAN+rVV10's adsorption energies of water, with no vibrations, against 10 heats measured on oxides' powders: 39% off on average (our mark is 25%), and 10 are too large in size; the changes between them are 59% off (mark 50%), and 26 of 33 go the right way. This missed our marks. r²SCAN+rVV10's adsorption energies of water and ammonia, with no vibrations, against 6 from thermal desorption off single faces of TiO2 and MgO: 24% off on average (our mark is 25%), and 5 are too large in size; the changes between them are 40% off (mark 50%), and 6 of 6 go the right way. This met our marks. r²SCAN+rVV10's surface energies with water, against 7 measured on powders: 62% off on average (our mark is 25%), and 0 are too large in size; the changes between them are 92% off (mark 50%), and 13 of 17 go the right way. This missed our marks. A search with twice the effort, from another seed, found a lower form, by over 0.02 J/m², in 3 of 34 films with an ending or moved ions that keep their phase. The largest gain was 0.09 J/m², or 8% of their mean surface energy. The records give the forms so found, but a film with no such start may have missed as much."], "members": [{"member": "1 × (H2O taken up) on each face", "r²SCAN+rVV10": 0.411, "r²SCAN": 0.24, "PBEsol": 0.175, "LDA": 0.27, "one-shot HSE06": 0.183, "HSE06": 0.192}, {"member": "2 × (H2O taken up) on each face", "r²SCAN+rVV10": -0.123, "r²SCAN": -0.219, "PBEsol": -0.294, "LDA": -0.389, "one-shot HSE06": -0.182}, {"member": "4 × (H2O taken up) on each face", "note": "Some of its molecules are on no cation, and its levels depend on how those are turned, so they aren't compared.", "r²SCAN+rVV10": -0.778, "r²SCAN": -0.784, "PBEsol": -0.902, "LDA": -1.257, "one-shot HSE06": -0.663}, {"member": "5 × (H2O taken up) on each face", "note": "Some of its molecules are on no cation, and its levels depend on how those are turned, so they aren't compared.", "r²SCAN+rVV10": -1.058, "r²SCAN": -1.009, "PBEsol": -1.16, "LDA": -1.677, "one-shot HSE06": -0.821}], "agreement": {"margin": 0.02, "all methods": {"on_each_member's_sign": {"agree": 4, "disagree": 0}, "on_each_pair's_order": {"agree": 6, "disagree": 0}}, "r²SCAN against r²SCAN+rVV10": {"on_each_member's_sign": {"agree": 4, "disagree": 0}, "on_each_pair's_order": {"agree": 6, "disagree": 0}, "mean_difference": -0.056, "mean_absolute_difference_as_percent_of_the_mean_size": 13.6, "mean_absolute_difference_in_changes_between_members_as_percent_of_their_mean_size": 14.8}, "PBEsol against r²SCAN+rVV10": {"on_each_member's_sign": {"agree": 4, "disagree": 0}, "on_each_pair's_order": {"agree": 6, "disagree": 0}, "mean_difference": -0.158, "mean_absolute_difference_as_percent_of_the_mean_size": 26.7, "mean_absolute_difference_in_changes_between_members_as_percent_of_their_mean_size": 8.9}, "LDA against r²SCAN+rVV10": {"on_each_member's_sign": {"agree": 4, "disagree": 0}, "on_each_pair's_order": {"agree": 6, "disagree": 0}, "mean_difference": -0.376, "mean_absolute_difference_as_percent_of_the_mean_size": 63.5, "mean_absolute_difference_in_changes_between_members_as_percent_of_their_mean_size": 32.5}, "one-shot HSE06 against r²SCAN+rVV10": {"on_each_member's_sign": {"agree": 4, "disagree": 0}, "on_each_pair's_order": {"agree": 6, "disagree": 0}, "mean_difference": 0.0163, "mean_absolute_difference_as_percent_of_the_mean_size": 27.0, "mean_absolute_difference_in_changes_between_members_as_percent_of_their_mean_size": 31.0}}}, {"quantity": "the film's energy over the compound's usual crystal, against free H2O at 0 K, in meV per cation", "methods_and_checks": ["Single points, in VASP unless another code is named, on r²SCAN+rVV10 structures that the learned potential PET-MAD searched, at 0 K with static nuclei. One-shot HSE06 is HSE06's energy and levels on r²SCAN+rVV10's orbitals, without self-consistency. r²SCAN+rVV10's adsorption energies of water, with no vibrations, against 10 heats measured on oxides' powders: 39% off on average (our mark is 25%), and 10 are too large in size; the changes between them are 59% off (mark 50%), and 26 of 33 go the right way. This missed our marks. r²SCAN+rVV10's adsorption energies of water and ammonia, with no vibrations, against 6 from thermal desorption off single faces of TiO2 and MgO: 24% off on average (our mark is 25%), and 5 are too large in size; the changes between them are 40% off (mark 50%), and 6 of 6 go the right way. This met our marks. r²SCAN+rVV10's surface energies with water, against 7 measured on powders: 62% off on average (our mark is 25%), and 0 are too large in size; the changes between them are 92% off (mark 50%), and 13 of 17 go the right way. This missed our marks. A search with twice the effort, from another seed, found a lower form, by over 0.02 J/m², in 3 of 34 films with an ending or moved ions that keep their phase. The largest gain was 0.09 J/m², or 8% of their mean surface energy. The records give the forms so found, but a film with no such start may have missed as much."], "members": [{"member": "1 × (H2O taken up) on each face", "r²SCAN+rVV10": 122.7, "r²SCAN": 71.6, "PBEsol": 52.3, "LDA": 80.7, "one-shot HSE06": 54.5, "HSE06": 57.2}, {"member": "2 × (H2O taken up) on each face", "r²SCAN+rVV10": -36.8, "r²SCAN": -65.4, "PBEsol": -87.8, "LDA": -116.2, "one-shot HSE06": -54.3}, {"member": "4 × (H2O taken up) on each face", "note": "Some of its molecules are on no cation, and its levels depend on how those are turned, so they aren't compared.", "r²SCAN+rVV10": -232.2, "r²SCAN": -233.9, "PBEsol": -269.1, "LDA": -375.1, "one-shot HSE06": -197.9}, {"member": "5 × (H2O taken up) on each face", "note": "Some of its molecules are on no cation, and its levels depend on how those are turned, so they aren't compared.", "r²SCAN+rVV10": -315.9, "r²SCAN": -301.0, "PBEsol": -346.3, "LDA": -500.4, "one-shot HSE06": -244.9}], "agreement": {"margin": 3.0, "all methods": {"on_each_member's_sign": {"agree": 4, "disagree": 0}, "on_each_pair's_order": {"agree": 6, "disagree": 0}}, "r²SCAN against r²SCAN+rVV10": {"on_each_member's_sign": {"agree": 4, "disagree": 0}, "on_each_pair's_order": {"agree": 6, "disagree": 0}, "mean_difference": -16.6, "mean_absolute_difference_as_percent_of_the_mean_size": 13.6, "mean_absolute_difference_in_changes_between_members_as_percent_of_their_mean_size": 14.9}, "PBEsol against r²SCAN+rVV10": {"on_each_member's_sign": {"agree": 4, "disagree": 0}, "on_each_pair's_order": {"agree": 6, "disagree": 0}, "mean_difference": -47.2, "mean_absolute_difference_as_percent_of_the_mean_size": 26.7, "mean_absolute_difference_in_changes_between_members_as_percent_of_their_mean_size": 8.9}, "LDA against r²SCAN+rVV10": {"on_each_member's_sign": {"agree": 4, "disagree": 0}, "on_each_pair's_order": {"agree": 6, "disagree": 0}, "mean_difference": -112.0, "mean_absolute_difference_as_percent_of_the_mean_size": 63.4, "mean_absolute_difference_in_changes_between_members_as_percent_of_their_mean_size": 32.5}, "one-shot HSE06 against r²SCAN+rVV10": {"on_each_member's_sign": {"agree": 4, "disagree": 0}, "on_each_pair's_order": {"agree": 6, "disagree": 0}, "mean_difference": 4.9, "mean_absolute_difference_as_percent_of_the_mean_size": 27.0, "mean_absolute_difference_in_changes_between_members_as_percent_of_their_mean_size": 31.1}}}, {"quantity": "the film's gap, in eV", "methods_and_checks": [{"for": ["1 × (H2O taken up) on each face", "2 × (H2O taken up) on each face", "4 × (H2O taken up) on each face", "5 × (H2O taken up) on each face", "2 × (HF taken up) on each face", "4 × (HF taken up) on each face", "2 × (HCl taken up) on each face", "1 × (NH3 taken up) on each face", "2 × (NH3 taken up) on each face", "2 × (O replaced by NH) on each face"], "about": "Single points, in VASP unless another code is named, on r²SCAN+rVV10 structures that the learned potential PET-MAD searched, at 0 K with static nuclei. One-shot HSE06 is HSE06's energy and levels on r²SCAN+rVV10's orbitals, without self-consistency. The crystals' ionisation energies in HSE06, one-shot or self-consistent, against 9 from photoemission on oxides and GaN: 7% off on average (our mark is 10%), and 3 are too large in size; the changes between them are 71% off (mark 50%), and 24 of 27 go the right way. This missed our marks. A search with twice the effort, from another seed, found a lower form, by over 0.02 J/m², in 3 of 34 films with an ending or moved ions that keep their phase. The largest gain was 0.09 J/m², or 8% of their mean surface energy. The records give the forms so found, but a film with no such start may have missed as much. With hydrogen on the faces, the levels depend on which of several nearly tied arrangements is lowest. In 33 of our first 94 watered films with several forms, those within 0.1 eV of each other differed by over 0.5 eV in the vacuum's step, and by up to 1.9 eV, or 30% of an ionisation energy. One-shot gaps are wider than self-consistent ones by 10% in TiO2, 32% in CeO2, and within 5% of them in our other compounds that had both."}, {"for": ["1 × (O replaced by 2 F) on each face", "2 × (O replaced by 2 F) on each face", "1 × (O replaced by 2 Cl) on each face", "1 × (3 O replaced by 2 N) on each face", "2 × (O added as a peroxide) on each face"], "about": "Single points, in VASP unless another code is named, on r²SCAN+rVV10 structures that the learned potential PET-MAD searched, at 0 K with static nuclei. One-shot HSE06 is HSE06's energy and levels on r²SCAN+rVV10's orbitals, without self-consistency. The crystals' ionisation energies in HSE06, one-shot or self-consistent, against 9 from photoemission on oxides and GaN: 7% off on average (our mark is 10%), and 3 are too large in size; the changes between them are 71% off (mark 50%), and 24 of 27 go the right way. This missed our marks. A search with twice the effort, from another seed, found a lower form, by over 0.02 J/m², in 3 of 34 films with an ending or moved ions that keep their phase. The largest gain was 0.09 J/m², or 8% of their mean surface energy. The records give the forms so found, but a film with no such start may have missed as much. One-shot gaps are wider than self-consistent ones by 10% in TiO2, 32% in CeO2, and within 5% of them in our other compounds that had both."}], "members": [{"member": "1 × (H2O taken up) on each face", "r²SCAN+rVV10": 2.47, "one-shot HSE06": 4.07, "HSE06": 3.65}, {"member": "2 × (H2O taken up) on each face", "r²SCAN+rVV10": 2.47, "one-shot HSE06": 4.07}, {"member": "4 × (H2O taken up) on each face", "note": "Some of its molecules are on no cation, and its levels depend on how those are turned, so they aren't compared."}, {"member": "5 × (H2O taken up) on each face", "note": "Some of its molecules are on no cation, and its levels depend on how those are turned, so they aren't compared."}, {"member": "2 × (HF taken up) on each face", "r²SCAN+rVV10": 2.39, "one-shot HSE06": 3.99}, {"member": "4 × (HF taken up) on each face", "note": "Some of its molecules are on no cation, and its levels depend on how those are turned, so they aren't compared."}, {"member": "2 × (HCl taken up) on each face", "r²SCAN+rVV10": 2.37, "one-shot HSE06": 3.97}, {"member": "1 × (NH3 taken up) on each face", "r²SCAN+rVV10": 2.46, "one-shot HSE06": 4.07, "HSE06": 3.65}, {"member": "2 × (NH3 taken up) on each face", "r²SCAN+rVV10": 2.45, "one-shot HSE06": 4.05}, {"member": "1 × (O replaced by 2 F) on each face", "r²SCAN+rVV10": 2.47, "one-shot HSE06": 4.09, "HSE06": 3.66}, {"member": "2 × (O replaced by 2 F) on each face", "r²SCAN+rVV10": 2.31, "one-shot HSE06": 3.92}, {"member": "1 × (O replaced by 2 Cl) on each face", "r²SCAN+rVV10": 2.42, "one-shot HSE06": 4.03, "HSE06": 3.59}, {"member": "2 × (O replaced by NH) on each face", "r²SCAN+rVV10": 2.22, "one-shot HSE06": 3.67, "HSE06": 3.27}, {"member": "1 × (3 O replaced by 2 N) on each face", "r²SCAN+rVV10": 2.24, "one-shot HSE06": 3.72, "HSE06": 3.32}, {"member": "2 × (O added as a peroxide) on each face", "r²SCAN+rVV10": 2.51, "one-shot HSE06": 4.15, "HSE06": 3.72}], "agreement": {"margin": 0.05, "all methods": {"on_each_member's_sign": {"agree": 12, "disagree": 0}, "on_each_pair's_order": {"agree": 42, "disagree": 0, "too_close_to_tell": 24}}, "one-shot HSE06 against r²SCAN+rVV10": {"on_each_member's_sign": {"agree": 12, "disagree": 0}, "on_each_pair's_order": {"agree": 42, "disagree": 0, "too_close_to_tell": 24}, "mean_difference": 1.58, "mean_absolute_difference_as_percent_of_the_mean_size": 66.1, "mean_absolute_difference_in_changes_between_members_as_percent_of_their_mean_size": 49.2}, "HSE06 against r²SCAN+rVV10": {"on_each_member's_sign": {"agree": 7, "disagree": 0}, "on_each_pair's_order": {"agree": 11, "disagree": 0, "too_close_to_tell": 10}, "mean_difference": 1.15, "mean_absolute_difference_as_percent_of_the_mean_size": 48.1, "mean_absolute_difference_in_changes_between_members_as_percent_of_their_mean_size": 52.2}}}, {"quantity": "the crystal's ionisation energy through the film's faces, as their mean, in eV", "methods_and_checks": [{"for": ["1 × (H2O taken up) on each face", "2 × (H2O taken up) on each face", "4 × (H2O taken up) on each face", "5 × (H2O taken up) on each face", "2 × (HF taken up) on each face", "4 × (HF taken up) on each face", "2 × (HCl taken up) on each face", "1 × (NH3 taken up) on each face", "2 × (NH3 taken up) on each face", "2 × (O replaced by NH) on each face"], "about": "Single points, in VASP unless another code is named, on r²SCAN+rVV10 structures that the learned potential PET-MAD searched, at 0 K with static nuclei. One-shot HSE06 is HSE06's energy and levels on r²SCAN+rVV10's orbitals, without self-consistency. The crystals' ionisation energies in HSE06, one-shot or self-consistent, against 9 from photoemission on oxides and GaN: 7% off on average (our mark is 10%), and 3 are too large in size; the changes between them are 71% off (mark 50%), and 24 of 27 go the right way. This missed our marks. A search with twice the effort, from another seed, found a lower form, by over 0.02 J/m², in 3 of 34 films with an ending or moved ions that keep their phase. The largest gain was 0.09 J/m², or 8% of their mean surface energy. The records give the forms so found, but a film with no such start may have missed as much. With hydrogen on the faces, the levels depend on which of several nearly tied arrangements is lowest. In 33 of our first 94 watered films with several forms, those within 0.1 eV of each other differed by over 0.5 eV in the vacuum's step, and by up to 1.9 eV, or 30% of an ionisation energy. One-shot gaps are wider than self-consistent ones by 10% in TiO2, 32% in CeO2, and within 5% of them in our other compounds that had both."}, {"for": ["1 × (O replaced by 2 F) on each face", "2 × (O replaced by 2 F) on each face", "1 × (O replaced by 2 Cl) on each face", "1 × (3 O replaced by 2 N) on each face", "2 × (O added as a peroxide) on each face"], "about": "Single points, in VASP unless another code is named, on r²SCAN+rVV10 structures that the learned potential PET-MAD searched, at 0 K with static nuclei. One-shot HSE06 is HSE06's energy and levels on r²SCAN+rVV10's orbitals, without self-consistency. The crystals' ionisation energies in HSE06, one-shot or self-consistent, against 9 from photoemission on oxides and GaN: 7% off on average (our mark is 10%), and 3 are too large in size; the changes between them are 71% off (mark 50%), and 24 of 27 go the right way. This missed our marks. A search with twice the effort, from another seed, found a lower form, by over 0.02 J/m², in 3 of 34 films with an ending or moved ions that keep their phase. The largest gain was 0.09 J/m², or 8% of their mean surface energy. The records give the forms so found, but a film with no such start may have missed as much. One-shot gaps are wider than self-consistent ones by 10% in TiO2, 32% in CeO2, and within 5% of them in our other compounds that had both."}], "members": [{"member": "1 × (H2O taken up) on each face", "r²SCAN+rVV10": 6.35, "one-shot HSE06": 7.03, "HSE06": 7.07}, {"member": "2 × (H2O taken up) on each face", "r²SCAN+rVV10": 6.18, "one-shot HSE06": 6.86}, {"member": "4 × (H2O taken up) on each face", "note": "Some of its molecules are on no cation, and its levels depend on how those are turned, so they aren't compared."}, {"member": "5 × (H2O taken up) on each face", "note": "Some of its molecules are on no cation, and its levels depend on how those are turned, so they aren't compared."}, {"member": "2 × (HF taken up) on each face", "r²SCAN+rVV10": 7.19, "one-shot HSE06": 7.87}, {"member": "4 × (HF taken up) on each face", "note": "Some of its molecules are on no cation, and its levels depend on how those are turned, so they aren't compared."}, {"member": "2 × (HCl taken up) on each face", "r²SCAN+rVV10": 7.47, "one-shot HSE06": 8.15}, {"member": "1 × (NH3 taken up) on each face", "r²SCAN+rVV10": 5.59, "one-shot HSE06": 6.27, "HSE06": 6.29}, {"member": "2 × (NH3 taken up) on each face", "r²SCAN+rVV10": 4.51, "one-shot HSE06": 5.19}, {"member": "1 × (O replaced by 2 F) on each face", "r²SCAN+rVV10": 8.08, "one-shot HSE06": 8.75, "HSE06": 8.85}, {"member": "2 × (O replaced by 2 F) on each face", "r²SCAN+rVV10": 8.84, "one-shot HSE06": 9.51}, {"member": "1 × (O replaced by 2 Cl) on each face", "r²SCAN+rVV10": 8.12, "one-shot HSE06": 8.8, "HSE06": 8.86}, {"member": "2 × (O replaced by NH) on each face", "r²SCAN+rVV10": 5.84, "one-shot HSE06": 6.52, "HSE06": 6.5}, {"member": "1 × (3 O replaced by 2 N) on each face", "r²SCAN+rVV10": 6.56, "one-shot HSE06": 7.23, "HSE06": 7.21}, {"member": "2 × (O added as a peroxide) on each face", "r²SCAN+rVV10": 7.74, "one-shot HSE06": 8.41, "HSE06": 8.52}], "agreement": {"margin": 0.05, "all methods": {"on_each_member's_sign": {"agree": 12, "disagree": 0}, "on_each_pair's_order": {"agree": 65, "disagree": 0, "too_close_to_tell": 1}}, "one-shot HSE06 against r²SCAN+rVV10": {"on_each_member's_sign": {"agree": 12, "disagree": 0}, "on_each_pair's_order": {"agree": 65, "disagree": 0, "too_close_to_tell": 1}, "mean_difference": 0.677, "mean_absolute_difference_as_percent_of_the_mean_size": 9.8, "mean_absolute_difference_in_changes_between_members_as_percent_of_their_mean_size": 0.3}, "HSE06 against r²SCAN+rVV10": {"on_each_member's_sign": {"agree": 7, "disagree": 0}, "on_each_pair's_order": {"agree": 20, "disagree": 0, "too_close_to_tell": 1}, "mean_difference": 0.717, "mean_absolute_difference_as_percent_of_the_mean_size": 10.4, "mean_absolute_difference_in_changes_between_members_as_percent_of_their_mean_size": 4.8}}}, {"quantity": "the energy of the change from the bare film, against free H2O at 0 K, in eV for each (H2O taken up)", "methods_and_checks": ["Single points, in VASP unless another code is named, on r²SCAN+rVV10 structures that the learned potential PET-MAD searched, at 0 K with static nuclei. One-shot HSE06 is HSE06's energy and levels on r²SCAN+rVV10's orbitals, without self-consistency. r²SCAN+rVV10's adsorption energies of water, with no vibrations, against 10 heats measured on oxides' powders: 39% off on average (our mark is 25%), and 10 are too large in size; the changes between them are 59% off (mark 50%), and 26 of 33 go the right way. This missed our marks. r²SCAN+rVV10's adsorption energies of water and ammonia, with no vibrations, against 6 from thermal desorption off single faces of TiO2 and MgO: 24% off on average (our mark is 25%), and 5 are too large in size; the changes between them are 40% off (mark 50%), and 6 of 6 go the right way. This met our marks. r²SCAN+rVV10's surface energies with water, against 7 measured on powders: 62% off on average (our mark is 25%), and 0 are too large in size; the changes between them are 92% off (mark 50%), and 13 of 17 go the right way. This missed our marks. A search with twice the effort, from another seed, found a lower form, by over 0.02 J/m², in 3 of 34 films with an ending or moved ions that keep their phase. The largest gain was 0.09 J/m², or 8% of their mean surface energy. The records give the forms so found, but a film with no such start may have missed as much."], "members": [{"member": "1 × (H2O taken up) on each face", "r²SCAN+rVV10": -1.009, "r²SCAN": -0.854, "PBEsol": -0.832, "LDA": -1.195, "one-shot HSE06": -0.669, "HSE06": -0.683}, {"member": "2 × (H2O taken up) on each face", "r²SCAN+rVV10": -1.143, "r²SCAN": -0.975, "PBEsol": -0.976, "LDA": -1.385, "one-shot HSE06": -0.77}, {"member": "4 × (H2O taken up) on each face", "note": "Some of its molecules are on no cation, and its levels depend on how those are turned, so they aren't compared.", "r²SCAN+rVV10": -0.962, "r²SCAN": -0.824, "PBEsol": -0.851, "LDA": -1.21, "one-shot HSE06": -0.672}, {"member": "5 × (H2O taken up) on each face", "note": "Some of its molecules are on no cation, and its levels depend on how those are turned, so they aren't compared.", "r²SCAN+rVV10": -0.904, "r²SCAN": -0.767, "PBEsol": -0.804, "LDA": -1.169, "one-shot HSE06": -0.613}], "agreement": {"margin": 0.03, "all methods": {"on_each_member's_sign": {"agree": 4, "disagree": 0}, "on_each_pair's_order": {"agree": 4, "disagree": 0, "too_close_to_tell": 2}}, "r²SCAN against r²SCAN+rVV10": {"on_each_member's_sign": {"agree": 4, "disagree": 0}, "on_each_pair's_order": {"agree": 5, "disagree": 0, "too_close_to_tell": 1}, "mean_difference": 0.149, "mean_absolute_difference_as_percent_of_the_mean_size": 14.9, "mean_absolute_difference_in_changes_between_members_as_percent_of_their_mean_size": 14.4}, "PBEsol against r²SCAN+rVV10": {"on_each_member's_sign": {"agree": 4, "disagree": 0}, "on_each_pair's_order": {"agree": 4, "disagree": 0, "too_close_to_tell": 2}, "mean_difference": 0.139, "mean_absolute_difference_as_percent_of_the_mean_size": 13.8, "mean_absolute_difference_in_changes_between_members_as_percent_of_their_mean_size": 37.6}, "LDA against r²SCAN+rVV10": {"on_each_member's_sign": {"agree": 4, "disagree": 0}, "on_each_pair's_order": {"agree": 4, "disagree": 0, "too_close_to_tell": 2}, "mean_difference": -0.235, "mean_absolute_difference_as_percent_of_the_mean_size": 23.4, "mean_absolute_difference_in_changes_between_members_as_percent_of_their_mean_size": 31.8}, "one-shot HSE06 against r²SCAN+rVV10": {"on_each_member's_sign": {"agree": 4, "disagree": 0}, "on_each_pair's_order": {"agree": 5, "disagree": 0, "too_close_to_tell": 1}, "mean_difference": 0.323, "mean_absolute_difference_as_percent_of_the_mean_size": 32.2, "mean_absolute_difference_in_changes_between_members_as_percent_of_their_mean_size": 39.0}}}, {"quantity": "the mean surface stress, in N/m", "methods_and_checks": ["Single points, in VASP unless another code is named, on r²SCAN+rVV10 structures that the learned potential PET-MAD searched, at 0 K with static nuclei. One-shot HSE06 is HSE06's energy and levels on r²SCAN+rVV10's orbitals, without self-consistency. It hasn't been checked against measurements. A search with twice the effort, from another seed, found a lower form, by over 0.02 J/m², in 3 of 34 films with an ending or moved ions that keep their phase. The largest gain was 0.09 J/m², or 8% of their mean surface energy. The records give the forms so found, but a film with no such start may have missed as much."], "members": [{"member": "1 × (H2O taken up) on each face", "r²SCAN+rVV10": 1.58}, {"member": "2 × (H2O taken up) on each face", "r²SCAN+rVV10": 1.4}, {"member": "4 × (H2O taken up) on each face", "note": "Some of its molecules are on no cation, and its levels depend on how those are turned, so they aren't compared.", "r²SCAN+rVV10": 0.85}, {"member": "5 × (H2O taken up) on each face", "note": "Some of its molecules are on no cation, and its levels depend on how those are turned, so they aren't compared.", "r²SCAN+rVV10": 0.4}, {"member": "2 × (HF taken up) on each face", "r²SCAN+rVV10": 0.5}, {"member": "4 × (HF taken up) on each face", "note": "Some of its molecules are on no cation, and its levels depend on how those are turned, so they aren't compared.", "r²SCAN+rVV10": 0.49}, {"member": "2 × (HCl taken up) on each face", "r²SCAN+rVV10": -0.95}, {"member": "1 × (NH3 taken up) on each face", "r²SCAN+rVV10": 1.5}, {"member": "2 × (NH3 taken up) on each face", "r²SCAN+rVV10": 0.46}, {"member": "1 × (O replaced by 2 F) on each face", "r²SCAN+rVV10": 1.28}, {"member": "2 × (O replaced by 2 F) on each face", "r²SCAN+rVV10": 1.12}, {"member": "1 × (O replaced by 2 Cl) on each face", "r²SCAN+rVV10": 0.55}, {"member": "2 × (O replaced by NH) on each face", "r²SCAN+rVV10": 0.77}, {"member": "1 × (3 O replaced by 2 N) on each face", "r²SCAN+rVV10": 0.46}, {"member": "2 × (O added as a peroxide) on each face", "r²SCAN+rVV10": -0.36}]}, {"quantity": "the mean surface energy of its two faces, against free HF at 0 K, in J/m²", "methods_and_checks": ["Single points, in VASP unless another code is named, on r²SCAN+rVV10 structures that the learned potential PET-MAD searched, at 0 K with static nuclei. One-shot HSE06 is HSE06's energy and levels on r²SCAN+rVV10's orbitals, without self-consistency. It hasn't been checked against measurements. A search with twice the effort, from another seed, found a lower form, by over 0.02 J/m², in 3 of 34 films with an ending or moved ions that keep their phase. The largest gain was 0.09 J/m², or 8% of their mean surface energy. The records give the forms so found, but a film with no such start may have missed as much."], "members": [{"member": "2 × (HF taken up) on each face", "r²SCAN+rVV10": -0.349, "r²SCAN": -0.476, "PBEsol": -0.459, "LDA": -0.502, "one-shot HSE06": -0.448}, {"member": "4 × (HF taken up) on each face", "note": "Some of its molecules are on no cation, and its levels depend on how those are turned, so they aren't compared.", "r²SCAN+rVV10": -0.914, "r²SCAN": -0.988, "PBEsol": -1.023, "LDA": -1.269, "one-shot HSE06": -0.877}], "agreement": {"margin": 0.02, "all methods": {"on_each_member's_sign": {"agree": 2, "disagree": 0}, "on_each_pair's_order": {"agree": 1, "disagree": 0}}, "r²SCAN against r²SCAN+rVV10": {"on_each_member's_sign": {"agree": 2, "disagree": 0}, "on_each_pair's_order": {"agree": 1, "disagree": 0}, "mean_difference": -0.1, "mean_absolute_difference_as_percent_of_the_mean_size": 15.9, "mean_absolute_difference_in_changes_between_members_as_percent_of_their_mean_size": 9.4}, "PBEsol against r²SCAN+rVV10": {"on_each_member's_sign": {"agree": 2, "disagree": 0}, "on_each_pair's_order": {"agree": 1, "disagree": 0}, "mean_difference": -0.109, "mean_absolute_difference_as_percent_of_the_mean_size": 17.3, "mean_absolute_difference_in_changes_between_members_as_percent_of_their_mean_size": 0.2}, "LDA against r²SCAN+rVV10": {"on_each_member's_sign": {"agree": 2, "disagree": 0}, "on_each_pair's_order": {"agree": 1, "disagree": 0}, "mean_difference": -0.254, "mean_absolute_difference_as_percent_of_the_mean_size": 40.2, "mean_absolute_difference_in_changes_between_members_as_percent_of_their_mean_size": 35.8}, "one-shot HSE06 against r²SCAN+rVV10": {"on_each_member's_sign": {"agree": 2, "disagree": 0}, "on_each_pair's_order": {"agree": 1, "disagree": 0}, "mean_difference": -0.031, "mean_absolute_difference_as_percent_of_the_mean_size": 10.8, "mean_absolute_difference_in_changes_between_members_as_percent_of_their_mean_size": 24.1}}}, {"quantity": "the film's energy over the compound's usual crystal, against free HF at 0 K, in meV per cation", "methods_and_checks": ["Single points, in VASP unless another code is named, on r²SCAN+rVV10 structures that the learned potential PET-MAD searched, at 0 K with static nuclei. One-shot HSE06 is HSE06's energy and levels on r²SCAN+rVV10's orbitals, without self-consistency. It hasn't been checked against measurements. A search with twice the effort, from another seed, found a lower form, by over 0.02 J/m², in 3 of 34 films with an ending or moved ions that keep their phase. The largest gain was 0.09 J/m², or 8% of their mean surface energy. The records give the forms so found, but a film with no such start may have missed as much."], "members": [{"member": "2 × (HF taken up) on each face", "r²SCAN+rVV10": -104.2, "r²SCAN": -141.9, "PBEsol": -136.9, "LDA": -149.9, "one-shot HSE06": -133.8}, {"member": "4 × (HF taken up) on each face", "note": "Some of its molecules are on no cation, and its levels depend on how those are turned, so they aren't compared.", "r²SCAN+rVV10": -272.8, "r²SCAN": -294.8, "PBEsol": -305.2, "LDA": -378.9, "one-shot HSE06": -261.8}], "agreement": {"margin": 3.0, "all methods": {"on_each_member's_sign": {"agree": 2, "disagree": 0}, "on_each_pair's_order": {"agree": 1, "disagree": 0}}, "r²SCAN against r²SCAN+rVV10": {"on_each_member's_sign": {"agree": 2, "disagree": 0}, "on_each_pair's_order": {"agree": 1, "disagree": 0}, "mean_difference": -29.9, "mean_absolute_difference_as_percent_of_the_mean_size": 15.8, "mean_absolute_difference_in_changes_between_members_as_percent_of_their_mean_size": 9.3}, "PBEsol against r²SCAN+rVV10": {"on_each_member's_sign": {"agree": 2, "disagree": 0}, "on_each_pair's_order": {"agree": 1, "disagree": 0}, "mean_difference": -32.5, "mean_absolute_difference_as_percent_of_the_mean_size": 17.3, "mean_absolute_difference_in_changes_between_members_as_percent_of_their_mean_size": 0.2}, "LDA against r²SCAN+rVV10": {"on_each_member's_sign": {"agree": 2, "disagree": 0}, "on_each_pair's_order": {"agree": 1, "disagree": 0}, "mean_difference": -75.9, "mean_absolute_difference_as_percent_of_the_mean_size": 40.3, "mean_absolute_difference_in_changes_between_members_as_percent_of_their_mean_size": 35.8}, "one-shot HSE06 against r²SCAN+rVV10": {"on_each_member's_sign": {"agree": 2, "disagree": 0}, "on_each_pair's_order": {"agree": 1, "disagree": 0}, "mean_difference": -9.3, "mean_absolute_difference_as_percent_of_the_mean_size": 10.8, "mean_absolute_difference_in_changes_between_members_as_percent_of_their_mean_size": 24.1}}}, {"quantity": "the energy of the change from the bare film, against free HF at 0 K, in eV for each (HF taken up)", "methods_and_checks": ["Single points, in VASP unless another code is named, on r²SCAN+rVV10 structures that the learned potential PET-MAD searched, at 0 K with static nuclei. One-shot HSE06 is HSE06's energy and levels on r²SCAN+rVV10's orbitals, without self-consistency. It hasn't been checked against measurements. A search with twice the effort, from another seed, found a lower form, by over 0.02 J/m², in 3 of 34 films with an ending or moved ions that keep their phase. The largest gain was 0.09 J/m², or 8% of their mean surface energy. The records give the forms so found, but a film with no such start may have missed as much."], "members": [{"member": "2 × (HF taken up) on each face", "r²SCAN+rVV10": -1.412, "r²SCAN": -1.281, "PBEsol": -1.173, "LDA": -1.52, "one-shot HSE06": -1.088}, {"member": "4 × (HF taken up) on each face", "note": "Some of its molecules are on no cation, and its levels depend on how those are turned, so they aren't compared.", "r²SCAN+rVV10": -1.043, "r²SCAN": -0.946, "PBEsol": -0.923, "LDA": -1.218, "one-shot HSE06": -0.8}], "agreement": {"margin": 0.03, "all methods": {"on_each_member's_sign": {"agree": 2, "disagree": 0}, "on_each_pair's_order": {"agree": 1, "disagree": 0}}, "r²SCAN against r²SCAN+rVV10": {"on_each_member's_sign": {"agree": 2, "disagree": 0}, "on_each_pair's_order": {"agree": 1, "disagree": 0}, "mean_difference": 0.114, "mean_absolute_difference_as_percent_of_the_mean_size": 9.3, "mean_absolute_difference_in_changes_between_members_as_percent_of_their_mean_size": 9.2}, "PBEsol against r²SCAN+rVV10": {"on_each_member's_sign": {"agree": 2, "disagree": 0}, "on_each_pair's_order": {"agree": 1, "disagree": 0}, "mean_difference": 0.179, "mean_absolute_difference_as_percent_of_the_mean_size": 14.6, "mean_absolute_difference_in_changes_between_members_as_percent_of_their_mean_size": 32.2}, "LDA against r²SCAN+rVV10": {"on_each_member's_sign": {"agree": 2, "disagree": 0}, "on_each_pair's_order": {"agree": 1, "disagree": 0}, "mean_difference": -0.142, "mean_absolute_difference_as_percent_of_the_mean_size": 11.5, "mean_absolute_difference_in_changes_between_members_as_percent_of_their_mean_size": 18.2}, "one-shot HSE06 against r²SCAN+rVV10": {"on_each_member's_sign": {"agree": 2, "disagree": 0}, "on_each_pair's_order": {"agree": 1, "disagree": 0}, "mean_difference": 0.283, "mean_absolute_difference_as_percent_of_the_mean_size": 23.1, "mean_absolute_difference_in_changes_between_members_as_percent_of_their_mean_size": 22.0}}}, {"quantity": "the mean surface energy of its two faces, against free NH3 at 0 K, in J/m²", "methods_and_checks": ["Single points, in VASP unless another code is named, on r²SCAN+rVV10 structures that the learned potential PET-MAD searched, at 0 K with static nuclei. One-shot HSE06 is HSE06's energy and levels on r²SCAN+rVV10's orbitals, without self-consistency. r²SCAN+rVV10's adsorption energies of water, with no vibrations, against 10 heats measured on oxides' powders: 39% off on average (our mark is 25%), and 10 are too large in size; the changes between them are 59% off (mark 50%), and 26 of 33 go the right way. This missed our marks. r²SCAN+rVV10's adsorption energies of water and ammonia, with no vibrations, against 6 from thermal desorption off single faces of TiO2 and MgO: 24% off on average (our mark is 25%), and 5 are too large in size; the changes between them are 40% off (mark 50%), and 6 of 6 go the right way. This met our marks. r²SCAN+rVV10's surface energies with water, against 7 measured on powders: 62% off on average (our mark is 25%), and 0 are too large in size; the changes between them are 92% off (mark 50%), and 13 of 17 go the right way. This missed our marks. A search with twice the effort, from another seed, found a lower form, by over 0.02 J/m², in 3 of 34 films with an ending or moved ions that keep their phase. The largest gain was 0.09 J/m², or 8% of their mean surface energy. The records give the forms so found, but a film with no such start may have missed as much."], "members": [{"member": "1 × (NH3 taken up) on each face", "r²SCAN+rVV10": 0.323, "r²SCAN": 0.161, "PBEsol": 0.097, "LDA": 0.198, "one-shot HSE06": 0.092, "HSE06": 0.101}, {"member": "2 × (NH3 taken up) on each face", "r²SCAN+rVV10": 0.041, "r²SCAN": -0.035, "PBEsol": -0.08, "LDA": -0.156, "one-shot HSE06": -0.01}], "agreement": {"margin": 0.02, "all methods": {"on_each_member's_sign": {"agree": 1, "disagree": 1}, "on_each_pair's_order": {"agree": 1, "disagree": 0}}, "r²SCAN against r²SCAN+rVV10": {"on_each_member's_sign": {"agree": 1, "disagree": 1}, "on_each_pair's_order": {"agree": 1, "disagree": 0}, "mean_difference": -0.119, "mean_absolute_difference_as_percent_of_the_mean_size": 65.4, "mean_absolute_difference_in_changes_between_members_as_percent_of_their_mean_size": 30.5}, "PBEsol against r²SCAN+rVV10": {"on_each_member's_sign": {"agree": 1, "disagree": 1}, "on_each_pair's_order": {"agree": 1, "disagree": 0}, "mean_difference": -0.173, "mean_absolute_difference_as_percent_of_the_mean_size": 95.3, "mean_absolute_difference_in_changes_between_members_as_percent_of_their_mean_size": 37.2}, "LDA against r²SCAN+rVV10": {"on_each_member's_sign": {"agree": 1, "disagree": 1}, "on_each_pair's_order": {"agree": 1, "disagree": 0}, "mean_difference": -0.161, "mean_absolute_difference_as_percent_of_the_mean_size": 88.5, "mean_absolute_difference_in_changes_between_members_as_percent_of_their_mean_size": 25.5}, "one-shot HSE06 against r²SCAN+rVV10": {"on_each_member's_sign": {"agree": 1, "disagree": 0, "too_close_to_tell": 1}, "on_each_pair's_order": {"agree": 1, "disagree": 0}, "mean_difference": -0.141, "mean_absolute_difference_as_percent_of_the_mean_size": 77.5, "mean_absolute_difference_in_changes_between_members_as_percent_of_their_mean_size": 63.8}}}, {"quantity": "the film's energy over the compound's usual crystal, against free NH3 at 0 K, in meV per cation", "methods_and_checks": ["Single points, in VASP unless another code is named, on r²SCAN+rVV10 structures that the learned potential PET-MAD searched, at 0 K with static nuclei. One-shot HSE06 is HSE06's energy and levels on r²SCAN+rVV10's orbitals, without self-consistency. r²SCAN+rVV10's adsorption energies of water, with no vibrations, against 10 heats measured on oxides' powders: 39% off on average (our mark is 25%), and 10 are too large in size; the changes between them are 59% off (mark 50%), and 26 of 33 go the right way. This missed our marks. r²SCAN+rVV10's adsorption energies of water and ammonia, with no vibrations, against 6 from thermal desorption off single faces of TiO2 and MgO: 24% off on average (our mark is 25%), and 5 are too large in size; the changes between them are 40% off (mark 50%), and 6 of 6 go the right way. This met our marks. r²SCAN+rVV10's surface energies with water, against 7 measured on powders: 62% off on average (our mark is 25%), and 0 are too large in size; the changes between them are 92% off (mark 50%), and 13 of 17 go the right way. This missed our marks. A search with twice the effort, from another seed, found a lower form, by over 0.02 J/m², in 3 of 34 films with an ending or moved ions that keep their phase. The largest gain was 0.09 J/m², or 8% of their mean surface energy. The records give the forms so found, but a film with no such start may have missed as much."], "members": [{"member": "1 × (NH3 taken up) on each face", "r²SCAN+rVV10": 96.5, "r²SCAN": 48.1, "PBEsol": 29.0, "LDA": 59.1, "one-shot HSE06": 27.5, "HSE06": 30.2}, {"member": "2 × (NH3 taken up) on each face", "r²SCAN+rVV10": 12.3, "r²SCAN": -10.3, "PBEsol": -23.8, "LDA": -46.6, "one-shot HSE06": -2.9}], "agreement": {"margin": 3.0, "all methods": {"on_each_member's_sign": {"agree": 1, "disagree": 1}, "on_each_pair's_order": {"agree": 1, "disagree": 0}}, "r²SCAN against r²SCAN+rVV10": {"on_each_member's_sign": {"agree": 1, "disagree": 1}, "on_each_pair's_order": {"agree": 1, "disagree": 0}, "mean_difference": -35.5, "mean_absolute_difference_as_percent_of_the_mean_size": 65.3, "mean_absolute_difference_in_changes_between_members_as_percent_of_their_mean_size": 30.6}, "PBEsol against r²SCAN+rVV10": {"on_each_member's_sign": {"agree": 1, "disagree": 1}, "on_each_pair's_order": {"agree": 1, "disagree": 0}, "mean_difference": -51.8, "mean_absolute_difference_as_percent_of_the_mean_size": 95.2, "mean_absolute_difference_in_changes_between_members_as_percent_of_their_mean_size": 37.3}, "LDA against r²SCAN+rVV10": {"on_each_member's_sign": {"agree": 1, "disagree": 1}, "on_each_pair's_order": {"agree": 1, "disagree": 0}, "mean_difference": -48.2, "mean_absolute_difference_as_percent_of_the_mean_size": 88.5, "mean_absolute_difference_in_changes_between_members_as_percent_of_their_mean_size": 25.5}, "one-shot HSE06 against r²SCAN+rVV10": {"on_each_member's_sign": {"agree": 1, "disagree": 0, "too_close_to_tell": 1}, "on_each_pair's_order": {"agree": 1, "disagree": 0}, "mean_difference": -42.1, "mean_absolute_difference_as_percent_of_the_mean_size": 77.4, "mean_absolute_difference_in_changes_between_members_as_percent_of_their_mean_size": 63.9}}}, {"quantity": "the energy of the change from the bare film, against free NH3 at 0 K, in eV for each (NH3 taken up)", "methods_and_checks": ["Single points, in VASP unless another code is named, on r²SCAN+rVV10 structures that the learned potential PET-MAD searched, at 0 K with static nuclei. One-shot HSE06 is HSE06's energy and levels on r²SCAN+rVV10's orbitals, without self-consistency. r²SCAN+rVV10's adsorption energies of water, with no vibrations, against 10 heats measured on oxides' powders: 39% off on average (our mark is 25%), and 10 are too large in size; the changes between them are 59% off (mark 50%), and 26 of 33 go the right way. This missed our marks. r²SCAN+rVV10's adsorption energies of water and ammonia, with no vibrations, against 6 from thermal desorption off single faces of TiO2 and MgO: 24% off on average (our mark is 25%), and 5 are too large in size; the changes between them are 40% off (mark 50%), and 6 of 6 go the right way. This met our marks. r²SCAN+rVV10's surface energies with water, against 7 measured on powders: 62% off on average (our mark is 25%), and 0 are too large in size; the changes between them are 92% off (mark 50%), and 13 of 17 go the right way. This missed our marks. A search with twice the effort, from another seed, found a lower form, by over 0.02 J/m², in 3 of 34 films with an ending or moved ions that keep their phase. The largest gain was 0.09 J/m², or 8% of their mean surface energy. The records give the forms so found, but a film with no such start may have missed as much."], "members": [{"member": "1 × (NH3 taken up) on each face", "r²SCAN+rVV10": -1.219, "r²SCAN": -1.042, "PBEsol": -1.018, "LDA": -1.367, "one-shot HSE06": -0.885, "HSE06": -0.898}, {"member": "2 × (NH3 taken up) on each face", "r²SCAN+rVV10": -0.947, "r²SCAN": -0.754, "PBEsol": -0.72, "LDA": -1.107, "one-shot HSE06": -0.564}], "agreement": {"margin": 0.03, "all methods": {"on_each_member's_sign": {"agree": 2, "disagree": 0}, "on_each_pair's_order": {"agree": 1, "disagree": 0}}, "r²SCAN against r²SCAN+rVV10": {"on_each_member's_sign": {"agree": 2, "disagree": 0}, "on_each_pair's_order": {"agree": 1, "disagree": 0}, "mean_difference": 0.185, "mean_absolute_difference_as_percent_of_the_mean_size": 17.1, "mean_absolute_difference_in_changes_between_members_as_percent_of_their_mean_size": 5.9}, "PBEsol against r²SCAN+rVV10": {"on_each_member's_sign": {"agree": 2, "disagree": 0}, "on_each_pair's_order": {"agree": 1, "disagree": 0}, "mean_difference": 0.214, "mean_absolute_difference_as_percent_of_the_mean_size": 19.8, "mean_absolute_difference_in_changes_between_members_as_percent_of_their_mean_size": 9.6}, "LDA against r²SCAN+rVV10": {"on_each_member's_sign": {"agree": 2, "disagree": 0}, "on_each_pair's_order": {"agree": 1, "disagree": 0}, "mean_difference": -0.154, "mean_absolute_difference_as_percent_of_the_mean_size": 14.2, "mean_absolute_difference_in_changes_between_members_as_percent_of_their_mean_size": 4.4}, "one-shot HSE06 against r²SCAN+rVV10": {"on_each_member's_sign": {"agree": 2, "disagree": 0}, "on_each_pair's_order": {"agree": 1, "disagree": 0}, "mean_difference": 0.359, "mean_absolute_difference_as_percent_of_the_mean_size": 33.1, "mean_absolute_difference_in_changes_between_members_as_percent_of_their_mean_size": 18.0}}}, {"quantity": "the mean surface energy of its two faces, against free HF and H2O at 0 K, in J/m²", "methods_and_checks": ["Single points, in VASP unless another code is named, on r²SCAN+rVV10 structures that the learned potential PET-MAD searched, at 0 K with static nuclei. One-shot HSE06 is HSE06's energy and levels on r²SCAN+rVV10's orbitals, without self-consistency. It hasn't been checked against measurements. A search with twice the effort, from another seed, found a lower form, by over 0.02 J/m², in 3 of 34 films with an ending or moved ions that keep their phase. The largest gain was 0.09 J/m², or 8% of their mean surface energy. The records give the forms so found, but a film with no such start may have missed as much."], "members": [{"member": "1 × (O replaced by 2 F) on each face", "r²SCAN+rVV10": 0.168, "r²SCAN": -0.033, "PBEsol": -0.035, "LDA": 0.103, "one-shot HSE06": -0.091, "HSE06": -0.084}, {"member": "2 × (O replaced by 2 F) on each face", "r²SCAN+rVV10": -0.375, "r²SCAN": -0.534, "PBEsol": -0.461, "LDA": -0.433, "one-shot HSE06": -0.475}], "agreement": {"margin": 0.02, "all methods": {"on_each_member's_sign": {"agree": 1, "disagree": 1}, "on_each_pair's_order": {"agree": 1, "disagree": 0}}, "r²SCAN against r²SCAN+rVV10": {"on_each_member's_sign": {"agree": 1, "disagree": 1}, "on_each_pair's_order": {"agree": 1, "disagree": 0}, "mean_difference": -0.18, "mean_absolute_difference_as_percent_of_the_mean_size": 66.3, "mean_absolute_difference_in_changes_between_members_as_percent_of_their_mean_size": 7.7}, "PBEsol against r²SCAN+rVV10": {"on_each_member's_sign": {"agree": 1, "disagree": 1}, "on_each_pair's_order": {"agree": 1, "disagree": 0}, "mean_difference": -0.145, "mean_absolute_difference_as_percent_of_the_mean_size": 53.2, "mean_absolute_difference_in_changes_between_members_as_percent_of_their_mean_size": 21.5}, "LDA against r²SCAN+rVV10": {"on_each_member's_sign": {"agree": 2, "disagree": 0}, "on_each_pair's_order": {"agree": 1, "disagree": 0}, "mean_difference": -0.0615, "mean_absolute_difference_as_percent_of_the_mean_size": 22.7, "mean_absolute_difference_in_changes_between_members_as_percent_of_their_mean_size": 1.3}, "one-shot HSE06 against r²SCAN+rVV10": {"on_each_member's_sign": {"agree": 1, "disagree": 1}, "on_each_pair's_order": {"agree": 1, "disagree": 0}, "mean_difference": -0.179, "mean_absolute_difference_as_percent_of_the_mean_size": 66.1, "mean_absolute_difference_in_changes_between_members_as_percent_of_their_mean_size": 29.3}}}, {"quantity": "the film's energy over the compound's usual crystal, against free HF and H2O at 0 K, in meV per cation", "methods_and_checks": ["Single points, in VASP unless another code is named, on r²SCAN+rVV10 structures that the learned potential PET-MAD searched, at 0 K with static nuclei. One-shot HSE06 is HSE06's energy and levels on r²SCAN+rVV10's orbitals, without self-consistency. It hasn't been checked against measurements. A search with twice the effort, from another seed, found a lower form, by over 0.02 J/m², in 3 of 34 films with an ending or moved ions that keep their phase. The largest gain was 0.09 J/m², or 8% of their mean surface energy. The records give the forms so found, but a film with no such start may have missed as much."], "members": [{"member": "1 × (O replaced by 2 F) on each face", "r²SCAN+rVV10": 50.1, "r²SCAN": -9.8, "PBEsol": -10.5, "LDA": 30.8, "one-shot HSE06": -27.1, "HSE06": -25.1}, {"member": "2 × (O replaced by 2 F) on each face", "r²SCAN+rVV10": -112.0, "r²SCAN": -159.4, "PBEsol": -137.5, "LDA": -129.3, "one-shot HSE06": -141.7}], "agreement": {"margin": 3.0, "all methods": {"on_each_member's_sign": {"agree": 1, "disagree": 1}, "on_each_pair's_order": {"agree": 1, "disagree": 0}}, "r²SCAN against r²SCAN+rVV10": {"on_each_member's_sign": {"agree": 1, "disagree": 1}, "on_each_pair's_order": {"agree": 1, "disagree": 0}, "mean_difference": -53.7, "mean_absolute_difference_as_percent_of_the_mean_size": 66.2, "mean_absolute_difference_in_changes_between_members_as_percent_of_their_mean_size": 7.7}, "PBEsol against r²SCAN+rVV10": {"on_each_member's_sign": {"agree": 1, "disagree": 1}, "on_each_pair's_order": {"agree": 1, "disagree": 0}, "mean_difference": -43.0, "mean_absolute_difference_as_percent_of_the_mean_size": 53.1, "mean_absolute_difference_in_changes_between_members_as_percent_of_their_mean_size": 21.7}, "LDA against r²SCAN+rVV10": {"on_each_member's_sign": {"agree": 2, "disagree": 0}, "on_each_pair's_order": {"agree": 1, "disagree": 0}, "mean_difference": -18.3, "mean_absolute_difference_as_percent_of_the_mean_size": 22.6, "mean_absolute_difference_in_changes_between_members_as_percent_of_their_mean_size": 1.2}, "one-shot HSE06 against r²SCAN+rVV10": {"on_each_member's_sign": {"agree": 1, "disagree": 1}, "on_each_pair's_order": {"agree": 1, "disagree": 0}, "mean_difference": -53.4, "mean_absolute_difference_as_percent_of_the_mean_size": 65.9, "mean_absolute_difference_in_changes_between_members_as_percent_of_their_mean_size": 29.3}}}, {"quantity": "the energy of the change from the bare film, against free HF and H2O at 0 K, in eV for each (O replaced by 2 F)", "methods_and_checks": ["Single points, in VASP unless another code is named, on r²SCAN+rVV10 structures that the learned potential PET-MAD searched, at 0 K with static nuclei. One-shot HSE06 is HSE06's energy and levels on r²SCAN+rVV10's orbitals, without self-consistency. It hasn't been checked against measurements. A search with twice the effort, from another seed, found a lower form, by over 0.02 J/m², in 3 of 34 films with an ending or moved ions that keep their phase. The largest gain was 0.09 J/m², or 8% of their mean surface energy. The records give the forms so found, but a film with no such start may have missed as much."], "members": [{"member": "1 × (O replaced by 2 F) on each face", "r²SCAN+rVV10": -1.59, "r²SCAN": -1.505, "PBEsol": -1.334, "LDA": -1.593, "one-shot HSE06": -1.322, "HSE06": -1.341}, {"member": "2 × (O replaced by 2 F) on each face", "r²SCAN+rVV10": -1.444, "r²SCAN": -1.35, "PBEsol": -1.175, "LDA": -1.437, "one-shot HSE06": -1.119}], "agreement": {"margin": 0.03, "all methods": {"on_each_member's_sign": {"agree": 2, "disagree": 0}, "on_each_pair's_order": {"agree": 1, "disagree": 0}}, "r²SCAN against r²SCAN+rVV10": {"on_each_member's_sign": {"agree": 2, "disagree": 0}, "on_each_pair's_order": {"agree": 1, "disagree": 0}, "mean_difference": 0.0895, "mean_absolute_difference_as_percent_of_the_mean_size": 5.9, "mean_absolute_difference_in_changes_between_members_as_percent_of_their_mean_size": 6.2}, "PBEsol against r²SCAN+rVV10": {"on_each_member's_sign": {"agree": 2, "disagree": 0}, "on_each_pair's_order": {"agree": 1, "disagree": 0}, "mean_difference": 0.262, "mean_absolute_difference_as_percent_of_the_mean_size": 17.3, "mean_absolute_difference_in_changes_between_members_as_percent_of_their_mean_size": 8.9}, "LDA against r²SCAN+rVV10": {"on_each_member's_sign": {"agree": 2, "disagree": 0}, "on_each_pair's_order": {"agree": 1, "disagree": 0}, "mean_difference": 0.002, "mean_absolute_difference_as_percent_of_the_mean_size": 0.3, "mean_absolute_difference_in_changes_between_members_as_percent_of_their_mean_size": 6.8}, "one-shot HSE06 against r²SCAN+rVV10": {"on_each_member's_sign": {"agree": 2, "disagree": 0}, "on_each_pair's_order": {"agree": 1, "disagree": 0}, "mean_difference": 0.296, "mean_absolute_difference_as_percent_of_the_mean_size": 19.5, "mean_absolute_difference_in_changes_between_members_as_percent_of_their_mean_size": 39.0}}}, {"quantity": "the mean surface energy of its two faces, against free NH3 and H2O at 0 K, in J/m²", "methods_and_checks": ["Single points, in VASP unless another code is named, on r²SCAN+rVV10 structures that the learned potential PET-MAD searched, at 0 K with static nuclei. One-shot HSE06 is HSE06's energy and levels on r²SCAN+rVV10's orbitals, without self-consistency. It hasn't been checked against measurements. A search with twice the effort, from another seed, found a lower form, by over 0.02 J/m², in 3 of 34 films with an ending or moved ions that keep their phase. The largest gain was 0.09 J/m², or 8% of their mean surface energy. The records give the forms so found, but a film with no such start may have missed as much."], "members": [{"member": "2 × (O replaced by NH) on each face", "r²SCAN+rVV10": 1.699, "r²SCAN": 1.498, "PBEsol": 1.333, "LDA": 1.55, "one-shot HSE06": 1.293, "HSE06": 1.308}, {"member": "1 × (3 O replaced by 2 N) on each face", "r²SCAN+rVV10": 2.91, "r²SCAN": 2.646, "PBEsol": 2.374, "LDA": 2.747, "one-shot HSE06": 2.345, "HSE06": 2.367}], "agreement": {"margin": 0.02, "all methods": {"on_each_member's_sign": {"agree": 2, "disagree": 0}, "on_each_pair's_order": {"agree": 1, "disagree": 0}}, "r²SCAN against r²SCAN+rVV10": {"on_each_member's_sign": {"agree": 2, "disagree": 0}, "on_each_pair's_order": {"agree": 1, "disagree": 0}, "mean_difference": -0.233, "mean_absolute_difference_as_percent_of_the_mean_size": 10.1, "mean_absolute_difference_in_changes_between_members_as_percent_of_their_mean_size": 5.2}, "PBEsol against r²SCAN+rVV10": {"on_each_member's_sign": {"agree": 2, "disagree": 0}, "on_each_pair's_order": {"agree": 1, "disagree": 0}, "mean_difference": -0.451, "mean_absolute_difference_as_percent_of_the_mean_size": 19.6, "mean_absolute_difference_in_changes_between_members_as_percent_of_their_mean_size": 14.0}, "LDA against r²SCAN+rVV10": {"on_each_member's_sign": {"agree": 2, "disagree": 0}, "on_each_pair's_order": {"agree": 1, "disagree": 0}, "mean_difference": -0.156, "mean_absolute_difference_as_percent_of_the_mean_size": 6.8, "mean_absolute_difference_in_changes_between_members_as_percent_of_their_mean_size": 1.2}, "one-shot HSE06 against r²SCAN+rVV10": {"on_each_member's_sign": {"agree": 2, "disagree": 0}, "on_each_pair's_order": {"agree": 1, "disagree": 0}, "mean_difference": -0.486, "mean_absolute_difference_as_percent_of_the_mean_size": 21.1, "mean_absolute_difference_in_changes_between_members_as_percent_of_their_mean_size": 13.1}, "HSE06 against r²SCAN+rVV10": {"on_each_member's_sign": {"agree": 2, "disagree": 0}, "on_each_pair's_order": {"agree": 1, "disagree": 0}, "mean_difference": -0.467, "mean_absolute_difference_as_percent_of_the_mean_size": 20.3, "mean_absolute_difference_in_changes_between_members_as_percent_of_their_mean_size": 12.6}}}, {"quantity": "the film's energy over the compound's usual crystal, against free NH3 and H2O at 0 K, in meV per cation", "methods_and_checks": ["Single points, in VASP unless another code is named, on r²SCAN+rVV10 structures that the learned potential PET-MAD searched, at 0 K with static nuclei. One-shot HSE06 is HSE06's energy and levels on r²SCAN+rVV10's orbitals, without self-consistency. It hasn't been checked against measurements. A search with twice the effort, from another seed, found a lower form, by over 0.02 J/m², in 3 of 34 films with an ending or moved ions that keep their phase. The largest gain was 0.09 J/m², or 8% of their mean surface energy. The records give the forms so found, but a film with no such start may have missed as much."], "members": [{"member": "2 × (O replaced by NH) on each face", "r²SCAN+rVV10": 507.2, "r²SCAN": 447.1, "PBEsol": 398.0, "LDA": 462.7, "one-shot HSE06": 385.9, "HSE06": 390.3}, {"member": "1 × (3 O replaced by 2 N) on each face", "r²SCAN+rVV10": 868.6, "r²SCAN": 789.7, "PBEsol": 708.7, "LDA": 819.8, "one-shot HSE06": 699.9, "HSE06": 706.5}], "agreement": {"margin": 3.0, "all methods": {"on_each_member's_sign": {"agree": 2, "disagree": 0}, "on_each_pair's_order": {"agree": 1, "disagree": 0}}, "r²SCAN against r²SCAN+rVV10": {"on_each_member's_sign": {"agree": 2, "disagree": 0}, "on_each_pair's_order": {"agree": 1, "disagree": 0}, "mean_difference": -69.5, "mean_absolute_difference_as_percent_of_the_mean_size": 10.1, "mean_absolute_difference_in_changes_between_members_as_percent_of_their_mean_size": 5.2}, "PBEsol against r²SCAN+rVV10": {"on_each_member's_sign": {"agree": 2, "disagree": 0}, "on_each_pair's_order": {"agree": 1, "disagree": 0}, "mean_difference": -135.0, "mean_absolute_difference_as_percent_of_the_mean_size": 19.6, "mean_absolute_difference_in_changes_between_members_as_percent_of_their_mean_size": 14.0}, "LDA against r²SCAN+rVV10": {"on_each_member's_sign": {"agree": 2, "disagree": 0}, "on_each_pair's_order": {"agree": 1, "disagree": 0}, "mean_difference": -46.7, "mean_absolute_difference_as_percent_of_the_mean_size": 6.8, "mean_absolute_difference_in_changes_between_members_as_percent_of_their_mean_size": 1.2}, "one-shot HSE06 against r²SCAN+rVV10": {"on_each_member's_sign": {"agree": 2, "disagree": 0}, "on_each_pair's_order": {"agree": 1, "disagree": 0}, "mean_difference": -145.0, "mean_absolute_difference_as_percent_of_the_mean_size": 21.1, "mean_absolute_difference_in_changes_between_members_as_percent_of_their_mean_size": 13.1}, "HSE06 against r²SCAN+rVV10": {"on_each_member's_sign": {"agree": 2, "disagree": 0}, "on_each_pair's_order": {"agree": 1, "disagree": 0}, "mean_difference": -140.0, "mean_absolute_difference_as_percent_of_the_mean_size": 20.3, "mean_absolute_difference_in_changes_between_members_as_percent_of_their_mean_size": 12.5}}}]}